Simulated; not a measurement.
{"formula": "La2MnPd9", "space_group": "P4/mmm", "property": "magnetic moments under pressure", "method": {"name": "r²SCAN, from cells of slightly less and more volume with the shape and atoms relaxed, at 0 K", "program": "dft", "known_error": "In our tests of r²SCAN on three strongly magnetic metals, the net moment's fall with pressure was within 12% of the measured one in two of them, but three times too small in YFe₂, and in 29 crystals whose d ln m/d ln V was 1 or more, another meta-GGA found no magnetic order in half, and typically differed by a factor of two in the rest."}, "notes": ["The remaining notes are on the crystal's structure and ground state.", "r²SCAN can give a metal moments that are too large, or that the real one lacks, and can choose the wrong order."], "caution": "The crystal's structure or ground state is in some doubt; see the notes after the results.", "structure": {"cell": {"a": 4.158, "c": 12.056}, "sites": [["La", "2g", 0, 0, 0.3217], ["Mn", "1a", 0, 0, 0], ["Pd", "1c", 0.5, 0.5, 0], ["Pd", "2e", 0, 0.5, 0.5], ["Pd", "2h", 0.5, 0.5, 0.3263], ["Pd", "4i", 0, 0.5, 0.1486]], "relaxed_in": "r²SCAN", "starting_structure": "a calculated one from the Alexandria database"}, "values": {"log_moment_slope_with_log_volume": 0.2, "hydrostatic_bulk_modulus_GPa": 128}, "ground_state": {"method": "r²SCAN", "program": "dft", "energy_above_hull_meV_per_atom": 31, "magnetic_order": "antiferromagnetic", "kind_of_order_is_decided_in_this_method": false}, "notes_on_the_results": {"notes": ["With 2% less and more volume (steps of 0.02 in ln V), and the shape and atoms relaxed, in the same magnetic order, the pressure changes by +2.68 and −2.42 GPa, which is a bulk modulus of 128 GPa. Each 1% of volume changes a by 0.35% and c by 0.30%.", "The integral of the spin density's size, which is 0.41 μB per atom, changes by −0.42% when squeezed and by +0.39% when stretched, so d ln m/d ln V is 0.20.", "The remaining notes are on the crystal's structure and ground state.", "The magnetic order is undecided, since the lowest states are too close to rank with confidence."]}, "run_times": {"this_property": ["r²SCAN relaxation in a fixed cell, 6 runs (24 atoms, 192 k-points, spin-polarised): from 66 s (3 steps) to 3.3 min (2 steps) on 16 vCPUs, summing to 11 min."]}}